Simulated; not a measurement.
{"formula": "MgSiN2", "space_group": "Pna2_1", "property": "point defect", "of": {"defect": "Al on Si's site"}, "method": {"name": "r²SCAN supercell at one k-point, searched from several starting structures in PBEsol, corrected for its size, and set against HSE06's band edges", "program": "VASP 6.6.1, with our DFT code for the band edges and the permittivity, and pydefect 0.10.1 for the correction", "known_error": "Twenty-four acceptors' levels were 0.26 eV from measured ones on average, and mostly too deep, and localised holes were up to 0.8 eV too deep; formation energies were 0.5 eV off for Schottky and Frenkel pairs, nearly all in halides, and a like calculation of neutral oxygen vacancies was 0.8 eV off."}, "notes": ["Charges from +1 to −1 were calculated, in a supercell of 64 atoms whose images lie 9.7 Å apart. There, at one mean-value k-point, away from Γ, VASP relaxed seven defect structures with PBEsol, and then, with r²SCAN, the best at each charge that the defect held. A relaxation stops, often at its first step in the second functional, once it is predicted to gain under 4 meV more in the first or 8 meV in the second, and that gain is counted. One that runs out of steps may have up to 50 meV left. The size correction (after Kumagai and Oba) uses a static permittivity of 7.5 to 9.3 by axis.", "The remaining notes are on the crystal's structure and ground state.", "The gap in r²SCAN is typically 20 to 30% too narrow, by our tests."], "caution": "Some of these results are doubtful; see the notes after them.", "structure": {"cell": {"a": 5.271, "b": 6.454, "c": 4.985}, "sites": [["Mg", "4a", 0.0846, 0.1228, 0], ["Si", "4a", 0.0701, 0.6255, 0.0124], ["N", "4a", 0.0484, 0.5953, 0.3594], ["N", "4a", 0.1094, 0.1557, 0.423]], "relaxed_in": "r²SCAN", "starting_structure": "a calculated one from the Materials Project"}, "values": {"host_band_gap_eV": 5.53, "stable_charges": [0, -1], "further_charges_may_be_stable": true, "transition_levels": [{"charges": "0/-1", "above_valence_band_eV": 1.01, "below_conduction_band_eV": 4.52, "kind": "hole localised at the defect"}], "formation_energy_with_fermi_level_at_valence_band_top_eV": {"0": 1.89, "-1": 2.89}, "formation_energy_with_fermi_level_in_mid_gap_eV": 0.13, "growth_for_these_energies": {"favours_the_defect": "most", "chemical_potentials_from_elements_at_0_K_eV": {"Al": -2.23, "Si": -2.57}, "in_equilibrium_with": ["N₂ gas at 1000 K and 1 bar", "solid AlN from the Materials Project", "solid Mg₃N₂ from the Materials Project"]}, "unpaired_electrons": {"0": 1, "-1": 0}, "capture_of_a_carrier": {"charge_before": 0, "captures": "electron", "zero_phonon_line_eV": 4.52, "relaxation_energy_eV": 0.71, "mean_phonon_energy_meV": 81, "huang_rhys_factor": 8.7, "classical_barrier_to_nonradiative_capture_eV": 5.15, "emission_peak_if_radiative_eV": 3.82, "emission_width_at_300_K_eV": 0.59}}, "ground_state": {"method": "r²SCAN", "program": "our DFT code", "energy_above_hull_meV_per_atom": 0, "magnetic_order": "none"}, "notes_on_the_results": {"notes": ["Aligned by the mean electrostatic potential, HSE06's valence-band top lies 0.67 eV below r²SCAN's, and its conduction-band bottom 0.09 eV above r²SCAN's, whose gap is 4.78 eV with the supercell's settings. Unless it is said below, a deep level stays put while those edges move, so its depth changes by that edge's shift.", "At the level (0/−1) the hole is localised on a single N (one with 1 Al, 2 Mg and 1 Si neighbours). Its energy is taken from the orbital that it empties, in the distorted cell with that orbital filled, since r²SCAN would spread it out, and moves with the valence-band top from r²SCAN to HSE06. It isn't known whether the defect can turn positive, since no starting structure put a second hole into the first one's distortion.", "At a charge of −1, it has 4 N at 1.83 to 1.86 Å, where Si had 4 N at 1.73 to 1.76 Å. At a charge of 0 the defect has the localised hole. 57% of its orbital is on one N, with 18% in all on two more N nearby. The first N's bond to Si, of 1.70 Å, lengthens by 0.04 Å, its bond to Al, of 1.83 Å, lengthens by 0.06 Å, and its 2 bonds to Mg, of 2.02 Å, lengthen by 0.09 Å.", "At a charge of 0 the defect can capture an electron from the conduction-band bottom, which frees 4.52 eV. The atoms then move, by 1.0 amu^½ Å in mass-weighted distance, and give 0.71 eV to phonons, so the emission peaks at 3.82 eV. Of that relaxation, 0.26 eV is the correction for the cell's size, mostly for the ions' polarisation beyond it. The motion and its forces are only those within the cell. By the forces that set off that motion, the phonons' mean energy is 81 meV, and so the Huang–Rhys factor is 8.7. That makes the band 0.56 eV wide at half its height in the cold, and 0.59 eV at 300 K. The two states' parabolas cross 5.1 eV up, which is the classical barrier to capture without light. Any error in HSE06's gap passes into these energies. Stiff modes rule the phonons' mean energy, so the Huang–Rhys factor is a lower bound. In our tests in GaN, this method's emission peaks were 0.15 to 0.9 eV too low.", "N₂ is taken as no richer than at 1000 K and 1 bar, and all else is at 0 K. With the Fermi level less than 2.64 eV below the conduction-band bottom its energy is below zero, so it would form until it had pushed the Fermi level back.", "Only the nearest neighbours are listed, so longer bonds may be left out. HSE06 often makes so wide a gap too narrow, by a few tenths of an eV or, in the widest, by over 2 eV, so levels may lie further from one edge or both than is given, and one just inside the true gap may be missed. The edges' error also passes into the formation energies of charged states, and of those with a shallow or localised carrier.", "The remaining notes are on the crystal's structure and ground state.", "Learned potentials relaxed some other structures of this formula and put them higher, and DFT didn't calculate them, so one may still be lower."]}, "run_times": {"this_property": ["Our DFT code, r²SCAN single point (16 atoms, 72 k-points): 8 s on 4 vCPUs (Intel Xeon).", "Our DFT code, HSE06 single point with band energies (16 atoms, 36 k-points, bands at 1 k-point): 19 s on 16 vCPUs (AMD EPYC).", "Our DFT code, r²SCAN single point with band energies (16 atoms, 108 k-points, bands at 4 k-points): 9 s on 4 vCPUs (AMD EPYC).", "Our DFT code, r²SCAN DFPT Γ-point phonons, permittivity and Born charges with their ground state (16 atoms, 72 k-points, 288-point k-mesh for the field's response in a reduced basis): 4.5 min on 16 vCPUs (AMD EPYC).", "pydefect, finite-size charge corrections, 13 runs: 1 to 3 s each on 4 vCPUs, summing to 27 s.", "Its runs, timed or not, include those on the perfect crystal, and any on an element, but not those behind its hull of competing phases."]}}